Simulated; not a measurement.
{"formula": "La2IrCu3Sn4", "space_group": "P-4m2", "property": "Mössbauer parameters", "of": {"nucleus": "119Sn"}, "method": {"name": "r²SCAN", "program": "dft", "known_error": "In our tests its isomer shifts missed 27 measured ones by 0.12 mm/s on average, and its splittings were typically a quarter off, and too large for tin(II)."}, "notes": ["The parameters are for atoms at rest. Velocities are for the γ ray of 23.87 keV. The splitting has the sign of eQVzz, for the excited level's tabulated quadrupole moment Q of −132 mb (Stone, IAEA, INDC(NDS)-0833, 2021). A site's number counts its element's sites in the structure's order.", "The isomer shift is against CaSnO₃ or SnO₂, from the density at the nucleus by a straight line that is fitted to the measured shifts of 27 sites. How well it ranks similar crystals hasn't been tested.", "Spin–orbit coupling is left out, which can move the gradients at and beside Ir and Sn. In our tests it moved some heavy elements' by next to nothing, and Bi's in Bi₂Se₃ by over half."], "values": {"sites": {"Sn1": {"isomer_shift_mm_per_s": 1.93, "quadrupole_splitting_mm_per_s": 1.43, "Vzz_1e21_V_per_m2": -17.3, "asymmetry": 0, "Vzz_axis": "along c"}, "Sn2": {"isomer_shift_mm_per_s": 1.96, "quadrupole_splitting_mm_per_s": 1.37, "Vzz_1e21_V_per_m2": -16.5, "asymmetry": 0, "Vzz_axis": "along c"}, "Sn3": {"isomer_shift_mm_per_s": 1.61, "quadrupole_splitting_mm_per_s": 0.6, "Vzz_1e21_V_per_m2": -6.87, "asymmetry": 0.54, "Vzz_axis": "at right angles to c"}}, "mean_isomer_shift_mm_per_s": 1.78}, "structure": {"cell": {"a": 4.525, "c": 10.586}, "sites": [["La", "2g", 0, 0.5, 0.2381], ["Ir", "1a", 0, 0, 0], ["Cu", "1b", 0.5, 0.5, 0], ["Cu", "2g", 0, 0.5, 0.6316], ["Sn", "1c", 0.5, 0.5, 0.5], ["Sn", "1d", 0, 0, 0.5], ["Sn", "2g", 0, 0.5, 0.8724]], "relaxed_in": "r²SCAN", "starting_structure": "a calculated one from the Alexandria database"}, "ground_state": {"method": "r²SCAN", "program": "dft", "energy_above_hull_meV_per_atom": 54, "magnetic_order": "none"}, "notes_on_the_results": {"notes": ["By Löwdin's projections, Sn1's valence shell holds 1.47 s and 2.99 p electrons, of which the p orbital along the axis of Vzz holds 1.18 electrons, and the two across it 0.91 each on average; Sn2's valence shell holds 1.48 s and 2.97 p electrons, of which the p orbital along the axis of Vzz holds 1.16 electrons, and the two across it 0.90 each on average; Sn3's valence shell holds 1.39 s and 3.10 p electrons, of which the p orbital along the axis of Vzz holds 1.02 electrons, and the two across it 1.04 each on average. These counts move charge from anions to cations, so they compare only between sites with like neighbours, and to about 0.03 electron. In our tests such counts followed large changes of a gradient, but not always those of about 10%. In a few test crystals an s electron was worth about +3.6 mm/s of shift, and a p electron −0.4."]}, "run_times": {"this_property": ["r²SCAN single point with electric field gradients (10 atoms, 1,960 k-points): 37 s on 16 vCPUs (AMD EPYC).", "r²SCAN single point with electric field gradients (10 atoms, 864 k-points): 75 s on 4 vCPUs (AMD EPYC).", "r²SCAN single point (10 atoms, 384 k-points): 42 s on 4 vCPUs (AMD EPYC).", "Together these used 18 vCPU-minutes."]}}